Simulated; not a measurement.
{"formula": "KNaFeCl4", "space_group": "P2_1", "property": "band gap", "method": {"name": "HSE06, without phonons or spin–orbit coupling", "program": "dft", "known_error": "In our tests on 44 magnetic insulators of 3d metals, HSE06 missed the measured gap, mostly an edge of absorption, by 0.7 eV on average, and was usually too wide."}, "notes": ["Excitations within a partly filled d shell can absorb light far below this gap.", "The remaining notes are on the crystal's structure and ground state.", "r²SCAN+U+rVV10 can choose the wrong magnetic order, or give one to a crystal that really has none.", "With a U, an order of the d orbitals can distort a crystal far more than it really does."], "caution": "The crystal's structure or ground state is in some doubt; see the notes after the results.", "values": {"band_gap_eV": 3.76, "gap_type": "direct", "valence_top_at": "Γ", "conduction_bottom_at": "Γ", "least_direct_gap_eV": 3.76, "sizes_of_the_largest_moments_within_atomic_spheres_μB": {"Fe": 3.49}}, "structure": {"cell": {"a": 6.792, "b": 6.832, "c": 8.133, "beta": 107.31}, "sites": [["K", "2a", 0.2494, 0, 0.0607], ["Na", "2a", 0.2187, 0.0008, 0.5559], ["Fe", "2a", 0.2443, 0.4836, 0.3288], ["Cl", "2a", 0.0087, 0.7357, 0.2735], ["Cl", "2a", 0.0117, 0.7354, 0.732], ["Cl", "2a", 0.4322, 0.4413, 0.136], ["Cl", "2a", 0.4656, 0.3688, 0.5858]], "relaxed_in": "r²SCAN+U+rVV10 (U = 2.5 eV on Fe)", "starting_structure": "a calculated one from the Alexandria database"}, "ground_state": {"method": "r²SCAN+U+rVV10", "program": "dft", "energy_above_hull_meV_per_atom": 67, "band_gap_eV": 3.07, "magnetic_order": "antiferromagnetic"}, "notes_on_the_results": {"notes": ["The remaining notes are on the crystal's structure and ground state.", "The crystal's relaxation moved far from the starting structure.", "The crystal's relaxation began in space group P2_1/m with 14 atoms in the primitive cell, and didn't keep that symmetry."]}, "run_times": {"this_property": ["HSE06 single point with band energies (14 atoms, 20 k-points, bands at 7 k-points, spin-polarised): 89 s on 16 vCPUs (Intel Xeon)."]}}